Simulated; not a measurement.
{"formula": "K2TcI6", "space_group": "P2_1/c", "property": "electronic permittivity and Born charges", "method": {"name": "HSE06 perturbation theory, with the ions held, on the structure from r²SCAN+rVV10, in its magnetic order", "program": "dft", "known_error": "In our tests of HSE06 on 15 magnetic insulators, beside four in which it gave no value or didn't finish, the electronic permittivity was typically 6% from the measured one, and no crystal's mean error was much over 10%, except in two compounds of Eu, whose values were 20 and 51% too high, but no tested crystal had a moment on a 4d or 5d metal."}, "notes": ["The indices and the reflectance, at normal incidence, hold well below the gap and above the vibrations, and the polarisability is by Clausius and Mossotti's relation. A single permittivity is a mean over directions, and the single index and the reflectance follow from the mean electronic permittivity. The principal indices are listed lowest first, and the birefringence is their spread.", "Tensors have x along a and y in the plane of a and b, and a Born tensor is that of the atom at its site's listed position, with a row for each direction of the field. An element's sites are numbered in the structure's order.", "The structure's stability wasn't tested in HSE06.", "The values leave out spin–orbit coupling.", "The remaining notes are on the crystal's structure and ground state.", "Without a U, the gap in r²SCAN+rVV10 of a compound with moments on an open d shell can be several times too narrow.", "With spin–orbit coupling a gap in r²SCAN+rVV10 is usually too narrow, so it needn't be nearer the real one than the gap without.", "r²SCAN+rVV10 can choose the wrong magnetic order, or give one to a crystal that really has none."], "caution": "Some of these results are doubtful; see the notes after them.", "values": {"electronic_permittivity": 4.74, "refractive_index": 2.18, "principal_refractive_indices": [2.176, 2.178, 2.181], "birefringence": 0.005, "reflectance_below_the_gap": 0.137, "electronic_polarisability_Å3_per_formula_unit": 45.5, "electronic_permittivity_tensor": [[4.75, 0, -0.01], [0, 4.75, 0], [-0.01, 0, 4.74]], "born_charges_e": [{"site": "K", "mean": 1.26, "tensor": [[1.26, -0.07, 0.1], [-0.1, 1.23, -0.12], [-0.01, -0.17, 1.3]]}, {"site": "Tc", "mean": 3.43, "tensor": [[3.44, -0.19, 0.2], [0.06, 3.46, -0.15], [-0.14, 0.06, 3.39]]}, {"site": "I1", "mean": -0.97, "tensor": [[-0.59, -0.04, 0.2], [0.04, -0.41, -0.03], [0.32, 0.09, -1.89]]}, {"site": "I2", "mean": -1.03, "tensor": [[-0.96, 0.77, -0.19], [0.62, -1.58, 0.22], [-0.06, 0.09, -0.57]]}, {"site": "I3", "mean": -0.98, "tensor": [[-1.43, -0.58, -0.21], [-0.68, -0.97, -0.15], [-0.17, -0.09, -0.54]]}]}, "structure": {"cell": {"a": 7.715, "b": 7.965, "c": 13.52, "beta": 124.19}, "sites": [["K", "4e", 0.2777, 0.0705, 0.7508], ["Tc", "2a", 0, 0, 0], ["I", "4e", 0.1696, 0.501, 0.7408], ["I", "4e", 0.2216, 0.7128, 0.0288], ["I", "4e", 0.3259, 0.1943, 0.0361]], "relaxed_in": "r²SCAN+rVV10", "starting_structure": "a measured one from the Crystallography Open Database"}, "ground_state": {"method": "r²SCAN+rVV10", "program": "dft", "energy_above_hull_meV_per_atom": 0, "magnetic_order": "antiferromagnetic"}, "notes_on_the_results": {"notes": ["Where the gap without exact exchange is narrow or closed, as it is here, HSE06's electronic permittivity can be far off.", "The remaining notes are on the crystal's structure and ground state.", "An estimate puts this formula's other structure higher. It rests on a stored DFT result in the DFT code's r²SCAN, shifted by a fit to the scale of the DFT code's r²SCAN+rVV10. Only the shift depends on a structure that a learned potential relaxed.", "The ground state's band edges weren't searched for again with spin–orbit coupling, so its gap with that may be too wide."]}, "run_times": {"this_property": ["HSE06 single point (18 atoms, 18 k-points, spin-polarised): 82 s on 16 vCPUs (Intel Xeon).", "HSE06 DFPT permittivity and Born charges with their ground state (18 atoms, 18 k-points, further k-points of its own for the field's response, spin-polarised): 82 min on 32 vCPUs (Intel Xeon).", "Together these used 44 vCPU-hours."]}}